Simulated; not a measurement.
{"material": "amorphous In₀.₉P₀.₁O₁.₆ on Si", "family": "amorphous insulators on silicon, germanium and other cubic channels", "design": {"channel": "Si", "host": "In", "guest": "P", "share": 0.1, "nitrogen": 0}, "what": "one periodic stack of amorphous In₀.₉P₀.₁O₁.₆ and Si(001), with two interfaces", "formula": "In45O96P5Si88", "method": "A stack is periodic, with two abrupt interfaces on Si(001), and has no native oxide, interlayer, hydrogen or fixed charge. The insulator has just enough extra anions to take the electrons of the faces' cut bonds. The insulator was melted and quenched between the faces by the learned potential PET-MAD, with every mass set to 25 u, under restraints that keep the channel whole, its back bonds free of anions, the anions apart and the film unpolarised. Then r²SCAN relaxed it for up to about eight steps at one k-point, with the channel's inner planes held, and lined up the two sides by the potentials at their atoms. The insulator's edges are medians over 6 cells of the glass alone, which PET-MAD quenched and r²SCAN relaxed. They are from PBE0 with 1/ε∞ of exact exchange, in one snapshot of PET-MAD's zero-point and 300 K vibrations. The channel's edges are HSE06's at r²SCAN's lattice, with the valence edge raised as spin–orbit coupling raises r²SCAN's. The code is our DFT code, but for the channel's lattice and spin–orbit shift and the glass's ε∞, which are VASP's.", "check_against_measurements": {"summary": "This method failed its check, against internal photoemission from one group on 12 channels and photoemission from seven groups on silicon. Between channels, a change in the insulator's conduction edge over the channel's valence edge was 0.68 eV off (root mean square), where 0.5 was allowed and predicting no change gives 0.70. A change of insulator was 0.69 eV off for electrons, against 0.64, and 0.87 for holes, against 0.92. Without silica, both were about twice as far off as predicting no change. Against internal photoemission, the conduction edges of insulators other than silica lay 0.5 eV too low on silicon, on average, and 0.5 eV too high on germanium. Barriers for holes were 0.7 eV too high on average, and Al₂O₃'s and HfO₂'s on silicon 0.9 to 2.3 eV too high. Nine of the alloy channels weren't compared, SiGe among them. The channel's gap, which the barrier for electrons subtracts, is unchecked, as are the density, the permittivity and the bonds.", "properties": {}}, "caveats": ["The potential feels no long-range field, and it sets where the ions near the interface end up, and so the interface's dipole. Melting eight pairs again in r²SCAN moved their mean barriers by up to 0.7 eV, and the standard errors leave that out.", "A stack has a gap if r²SCAN gives it over 0.3 eV at its one k-point. The others are averaged in, and the mean is unsound if they are the majority.", "By our own rule, a cell is partly crystallised if its cations' strongest Bragg peak is over half a perfect crystal's. Glassy ones have 0.15 to 0.4 of it, and some lie between.", "The hybrid's gaps of these glasses can miss those of real films by about 2 eV either way. Silica's is 9.9 eV against a measured 8.9 (Afanas'ev and Stesmans, 2000)."], "this_stack": {"electron_barrier_ev": null, "hole_barrier_ev": null, "r2scan_gap_at_one_k_point_ev": 0.218}, "mean_of_all_stacks": {"electron_barrier_ev": null, "hole_barrier_ev": null, "percent_with_a_gap": 20.0}, "partly_crystallised": false, "strongest_bragg_peak_of_the_cations": 0.226, "mean_atom_of_the_channel_faces": {"bonds_to_insulator_anions": 2.188, "bonds_to_insulator_cations": 0.0, "bonds_along_the_face": 0.0, "share_with_under_four_bonds": 0.0}, "largest_force_left_ev_angstrom": 1.834, "quench_ps": 13.8, "structure_from_learned_potential": {"lattice_angstrom": [[10.88, 0.0, 0.0], [0.0, 10.88, 0.0], [0.0, 0.0, 32.869]], "sites_fractional": [["Si", 0.9763, 0.9749, 0.4177], ["Si", 0.2774, 0.2762, 0.4194], ["Si", 0.9987, 0.515, 0.4287], ["Si", 0.2145, 0.7172, 0.4147], ["Si", 0.5161, 0.0277, 0.4141], ["Si", 0.7306, 0.2304, 0.4139], ["Si", 0.4968, 0.4756, 0.419], ["Si", 0.7598, 0.7767, 0.4113], ["Si", 0.1215, 0.3782, 0.3776], ["Si", 0.371, 0.1315, 0.3735], ["Si", 0.1184, 0.8697, 0.3742], ["Si", 0.3767, 0.6185, 0.3775], ["Si", 0.6243, 0.3717, 0.372], ["Si", 0.8779, 0.1228, 0.3745], ["Si", 0.6191, 0.8826, 0.3711], ["Si", 0.8708, 0.618, 0.3748], ["Si", 0.0028, 0.2512, 0.3335], ["Si", 0.2475, 0.9978, 0.3333], ["Si", 0.9952, 0.7451, 0.3318], ["Si", 0.2489, 0.4974, 0.3334], ["Si", 0.4985, 0.249, 0.3306], ["Si", 0.7514, 0.0033, 0.3309], ["Si", 0.4948, 0.7476, 0.333], ["Si", 0.7486, 0.4986, 0.3315], ["Si", 0.125, 0.125, 0.2896], ["Si", 0.375, 0.375, 0.2896], ["Si", 0.125, 0.625, 0.2896], ["Si", 0.375, 0.875, 0.2896], ["Si", 0.625, 0.125, 0.2896], ["Si", 0.875, 0.375, 0.2896], ["Si", 0.625, 0.625, 0.2896], ["Si", 0.875, 0.875, 0.2896], ["Si", 0.0, 0.0, 0.2482], ["Si", 0.25, 0.25, 0.2482], ["Si", 0.0, 0.5, 0.2482], ["Si", 0.25, 0.75, 0.2482], ["Si", 0.5, 0.0, 0.2482], ["Si", 0.75, 0.25, 0.2482], ["Si", 0.5, 0.5, 0.2482], ["Si", 0.75, 0.75, 0.2482], ["Si", 0.125, 0.375, 0.2069], ["Si", 0.375, 0.125, 0.2069], ["Si", 0.125, 0.875, 0.2069], ["Si", 0.375, 0.625, 0.2069], ["Si", 0.625, 0.375, 0.2069], ["Si", 0.875, 0.125, 0.2069], ["Si", 0.625, 0.875, 0.2069], ["Si", 0.875, 0.625, 0.2069], ["Si", 0.0, 0.25, 0.1655], ["Si", 0.25, 0.0, 0.1655], ["Si", 0.0, 0.75, 0.1655], ["Si", 0.25, 0.5, 0.1655], ["Si", 0.5, 0.25, 0.1655], ["Si", 0.75, 0.0, 0.1655], ["Si", 0.5, 0.75, 0.1655], ["Si", 0.75, 0.5, 0.1655], ["Si", 0.125, 0.125, 0.1241], ["Si", 0.375, 0.375, 0.1241], ["Si", 0.125, 0.625, 0.1241], ["Si", 0.375, 0.875, 0.1241], ["Si", 0.625, 0.125, 0.1241], ["Si", 0.875, 0.375, 0.1241], ["Si", 0.625, 0.625, 0.1241], ["Si", 0.875, 0.875, 0.1241], ["Si", 0.004, 0.9965, 0.082], ["Si", 0.2505, 0.2446, 0.0823], ["Si", 0.0019, 0.5026, 0.0819], ["Si", 0.2502, 0.7481, 0.0822], ["Si", 0.5081, 0.9974, 0.0809], ["Si", 0.7541, 0.2436, 0.084], ["Si", 0.4986, 0.5043, 0.0836], ["Si", 0.7532, 0.7519, 0.0792], ["Si", 0.1267, 0.3741, 0.042], ["Si", 0.3752, 0.1158, 0.0404], ["Si", 0.1434, 0.8849, 0.041], ["Si", 0.3743, 0.6252, 0.0403], ["Si", 0.6288, 0.376, 0.0465], ["Si", 0.8742, 0.1163, 0.0427], ["Si", 0.6437, 0.8889, 0.0348], ["Si", 0.889, 0.6325, 0.0367], ["Si", 0.9835, 0.2602, 0.0035], ["Si", 0.2789, 0.9731, 0.9922], ["Si", 0.9718, 0.7427, 0.9769], ["Si", 0.2718, 0.4735, 0.9989], ["Si", 0.487, 0.2698, 0.0058], ["Si", 0.7799, 0.9512, 0.9711], ["Si", 0.4878, 0.7694, 0.0016], ["Si", 0.7726, 0.4744, 0.0038], ["O", 0.5386, 0.1796, 0.7064], ["O", 0.6688, 0.7207, 0.5337], ["O", 0.254, 0.2063, 0.4626], ["O", 0.0943, 0.2333, 0.8685], ["O", 0.023, 0.0187, 0.4613], ["O", 0.3846, 0.3737, 0.9937], ["O", 0.9151, 0.9429, 0.7981], ["O", 0.8617, 0.3513, 0.9904], ["O", 0.0843, 0.1914, 0.7863], ["O", 0.5187, 0.2754, 0.5178], ["O", 0.7815, 0.2108, 0.7809], ["In", 0.0442, 0.9523, 0.5202], ["In", 0.1235, 0.4971, 0.7323], ["O", 0.143, 0.9754, 0.6087], ["O", 0.4671, 0.5312, 0.7166], ["In", 0.7194, 0.5855, 0.4886], ["O", 0.6488, 0.424, 0.6805], ["In", 0.1432, 0.0775, 0.833], ["O", 0.2318, 0.502, 0.7858], ["P", 0.8059, 0.4967, 0.5851], ["O", 0.5563, 0.2171, 0.9659], ["O", 0.753, 0.4238, 0.8201], ["O", 0.5456, 0.2233, 0.8617], ["In", 0.9623, 0.1569, 0.9104], ["O", 0.1207, 0.549, 0.8576], ["In", 0.1012, 0.3842, 0.8249], ["O", 0.6639, 0.5007, 0.5875], ["In", 0.0887, 0.0574, 0.6628], ["In", 0.7514, 0.625, 0.6876], ["O", 0.1298, 0.4564, 0.6674], ["O", 0.2763, 0.145, 0.6614], ["O", 0.2201, 0.6486, 0.5185], ["In", 0.7297, 0.2449, 0.8412], ["In", 0.2114, 0.1545, 0.5864], ["O", 0.9924, 0.0012, 0.8694], ["O", 0.4648, 0.9879, 0.4599], ["O", 0.1996, 0.9144, 0.8089], ["O", 0.8102, 0.0868, 0.9512], ["O", 0.4975, 0.2531, 0.7883], ["O", 0.7774, 0.0089, 0.7261], ["In", 0.2761, 0.3364, 0.6608], ["In", 0.3907, 0.1379, 0.4996], ["O", 0.1647, 0.6707, 0.6135], ["O", 0.9937, 0.429, 0.7727], ["O", 0.072, 0.987, 0.7217], ["O", 0.2998, 0.877, 0.6782], ["O", 0.0899, 0.4451, 0.5458], ["P", 0.8821, 0.9508, 0.8438], ["O", 0.2957, 0.6956, 0.8848], ["P", 0.5302, 0.4969, 0.6752], ["O", 0.8977, 0.5844, 0.4618], ["In", 0.9276, 0.1296, 0.7424], ["O", 0.5336, 0.6952, 0.9603], ["In", 0.8296, 0.7913, 0.5675], ["In", 0.5304, 0.6969, 0.752], ["O", 0.2189, 0.498, 0.9546], ["O", 0.3852, 0.8662, 0.9811], ["O", 0.2276, 0.8808, 0.5249], ["In", 0.7192, 0.2747, 0.9464], ["O", 0.697, 0.8149, 0.611], ["O", 0.0436, 0.2085, 0.6208], ["In", 0.4047, 0.4204, 0.7697], ["O", 0.6804, 0.7505, 0.4532], ["In", 0.7362, 0.9167, 0.664], ["In", 0.6726, 0.2166, 0.6617], ["In", 0.495, 0.3606, 0.5777], ["O", 0.8533, 0.2306, 0.5356], ["O", 0.4421, 0.424, 0.6487], ["In", 0.8098, 0.4043, 0.7551], ["In", 0.4179, 0.0305, 0.686], ["In", 0.2763, 0.2239, 0.926], ["O", 0.113, 0.6179, 0.432], ["O", 0.3576, 0.3535, 0.8364], ["O", 0.6254, 0.126, 0.4278], ["O", 0.9112, 0.6635, 0.9396], ["O", 0.9134, 0.5217, 0.6885], ["In", 0.1389, 0.6203, 0.9156], ["In", 0.0218, 0.5909, 0.5128], ["In", 0.6894, 0.1955, 0.5079], ["In", 0.6447, 0.8795, 0.8472], ["O", 0.0383, 0.4055, 0.4611], ["O", 0.8969, 0.9693, 0.5608], ["In", 0.2842, 0.6425, 0.8246], ["P", 0.4369, 0.2388, 0.8322], ["O", 0.6233, 0.0173, 0.5289], ["In", 0.2687, 0.8335, 0.6165], ["In", 0.6653, 0.5836, 0.8237], ["O", 0.8645, 0.6138, 0.6049], ["In", 0.5781, 0.8585, 0.4959], ["O", 0.679, 0.7592, 0.797], ["O", 0.8764, 0.7801, 0.6868], ["O", 0.3582, 0.7661, 0.7739], ["O", 0.9709, 0.7656, 0.5263], ["In", 0.2104, 0.1676, 0.7393], ["P", 0.283, 0.7682, 0.5039], ["In", 0.7224, 0.6736, 0.9316], ["In", 0.0333, 0.6537, 0.6612], ["O", 0.1001, 0.1388, 0.5354], ["In", 0.3892, 0.9449, 0.8061], ["O", 0.4816, 0.5706, 0.8021], ["O", 0.1157, 0.7404, 0.9659], ["O", 0.8357, 0.5038, 0.5381], ["O", 0.8208, 0.2805, 0.8951], ["In", 0.6283, 0.1156, 0.7562], ["O", 0.7733, 0.2812, 0.4578], ["O", 0.5721, 0.5119, 0.4592], ["O", 0.8358, 0.8293, 0.8604], ["O", 0.3367, 0.0268, 0.7455], ["O", 0.372, 0.0891, 0.5597], ["O", 0.0582, 0.2182, 0.7025], ["O", 0.8538, 0.3817, 0.607], ["O", 0.7729, 0.0434, 0.8508], ["O", 0.8218, 0.2747, 0.7042], ["In", 0.5553, 0.6828, 0.5893], ["In", 0.4508, 0.7659, 0.9087], ["In", 0.8, 0.8345, 0.7521], ["O", 0.5982, 0.2163, 0.6021], ["O", 0.4678, 0.8993, 0.8659], ["O", 0.3862, 0.3775, 0.4297], ["O", 0.2826, 0.3424, 0.727], ["O", 0.4279, 0.5424, 0.5722], ["O", 0.2317, 0.0352, 0.952], ["O", 0.62, 0.6819, 0.8783], ["O", 0.0479, 0.2223, 0.9612], ["O", 0.8672, 0.8731, 0.425], ["In", 0.5344, 0.02, 0.5872], ["O", 0.7103, 0.4926, 0.9585], ["In", 0.0203, 0.292, 0.51], ["O", 0.9115, 0.8811, 0.9808], ["O", 0.715, 0.5699, 0.7493], ["In", 0.2096, 0.8518, 0.7365], ["O", 0.568, 0.6209, 0.6556], ["O", 0.4418, 0.8393, 0.5923], ["In", 0.892, 0.1378, 0.5881], ["O", 0.2594, 0.7857, 0.4571], ["O", 0.5696, 0.0084, 0.6494], ["O", 0.4209, 0.7577, 0.5097], ["O", 0.3491, 0.1259, 0.8329], ["In", 0.9608, 0.3452, 0.6624], ["O", 0.7032, 0.8674, 0.9396], ["O", 0.6459, 0.7901, 0.7119], ["O", 0.126, 0.685, 0.7175], ["O", 0.2922, 0.3339, 0.5946], ["O", 0.573, 0.9808, 0.7945], ["In", 0.239, 0.5233, 0.5758], ["O", 0.8192, 0.0868, 0.644]]}, "structure_after_r2scan": {"lattice_angstrom": [[10.88, 0.0, 0.0], [0.0, 10.88, 0.0], [0.0, 0.0, 32.869]], "sites_fractional": [["Si", 0.9799, 0.9799, 0.418], ["Si", 0.2858, 0.2675, 0.4193], ["Si", 0.9872, 0.5384, 0.4268], ["Si", 0.2152, 0.721, 0.4111], ["Si", 0.5223, 0.0272, 0.4155], ["Si", 0.7278, 0.2379, 0.4132], ["Si", 0.4928, 0.4757, 0.4174], ["Si", 0.7687, 0.779, 0.4099], ["Si", 0.122, 0.3573, 0.3846], ["Si", 0.3773, 0.1269, 0.3741], ["Si", 0.119, 0.8753, 0.3733], ["Si", 0.3774, 0.6206, 0.3771], ["Si", 0.6208, 0.3734, 0.3711], ["Si", 0.8757, 0.1252, 0.3761], ["Si", 0.6223, 0.8824, 0.3716], ["Si", 0.872, 0.622, 0.3726], ["Si", 0.9998, 0.25, 0.3345], ["Si", 0.2497, 0.9992, 0.3326], ["Si", 0.9982, 0.749, 0.3308], ["Si", 0.2443, 0.4978, 0.3356], ["Si", 0.4984, 0.2484, 0.33], ["Si", 0.7525, 0.005, 0.3311], ["Si", 0.4966, 0.7485, 0.3327], ["Si", 0.748, 0.4979, 0.331], ["Si", 0.125, 0.125, 0.2896], ["Si", 0.375, 0.375, 0.2896], ["Si", 0.125, 0.625, 0.2896], ["Si", 0.375, 0.875, 0.2896], ["Si", 0.625, 0.125, 0.2896], ["Si", 0.875, 0.375, 0.2896], ["Si", 0.625, 0.625, 0.2896], ["Si", 0.875, 0.875, 0.2896], ["Si", 0.0, 0.0, 0.2482], ["Si", 0.25, 0.25, 0.2482], ["Si", 0.0, 0.5, 0.2482], ["Si", 0.25, 0.75, 0.2482], ["Si", 0.5, 0.0, 0.2482], ["Si", 0.75, 0.25, 0.2482], ["Si", 0.5, 0.5, 0.2482], ["Si", 0.75, 0.75, 0.2482], ["Si", 0.125, 0.375, 0.2069], ["Si", 0.375, 0.125, 0.2069], ["Si", 0.125, 0.875, 0.2069], ["Si", 0.375, 0.625, 0.2069], ["Si", 0.625, 0.375, 0.2069], ["Si", 0.875, 0.125, 0.2069], ["Si", 0.625, 0.875, 0.2069], ["Si", 0.875, 0.625, 0.2069], ["Si", 0.0, 0.25, 0.1655], ["Si", 0.25, 0.0, 0.1655], ["Si", 0.0, 0.75, 0.1655], ["Si", 0.25, 0.5, 0.1655], ["Si", 0.5, 0.25, 0.1655], ["Si", 0.75, 0.0, 0.1655], ["Si", 0.5, 0.75, 0.1655], ["Si", 0.75, 0.5, 0.1655], ["Si", 0.125, 0.125, 0.1241], ["Si", 0.375, 0.375, 0.1241], ["Si", 0.125, 0.625, 0.1241], ["Si", 0.375, 0.875, 0.1241], ["Si", 0.625, 0.125, 0.1241], ["Si", 0.875, 0.375, 0.1241], ["Si", 0.625, 0.625, 0.1241], ["Si", 0.875, 0.875, 0.1241], ["Si", 0.0009, 0.9971, 0.0817], ["Si", 0.2498, 0.2436, 0.0822], ["Si", 0.0017, 0.5017, 0.0816], ["Si", 0.2492, 0.7474, 0.0826], ["Si", 0.5069, 0.9976, 0.0798], ["Si", 0.756, 0.242, 0.0852], ["Si", 0.4988, 0.5028, 0.0839], ["Si", 0.7519, 0.7513, 0.0782], ["Si", 0.1249, 0.3713, 0.0418], ["Si", 0.3706, 0.1138, 0.0398], ["Si", 0.1386, 0.8826, 0.0421], ["Si", 0.3698, 0.6211, 0.041], ["Si", 0.6242, 0.3668, 0.0484], ["Si", 0.8678, 0.1117, 0.0425], ["Si", 0.6393, 0.8859, 0.0322], ["Si", 0.8826, 0.6254, 0.0363], ["Si", 0.9806, 0.2543, 0.0051], ["Si", 0.2696, 0.9725, 0.9924], ["Si", 0.9516, 0.7278, 0.9741], ["Si", 0.2707, 0.4701, 0.9997], ["Si", 0.4838, 0.2652, 0.0059], ["Si", 0.7608, 0.9384, 0.9673], ["Si", 0.4797, 0.7643, 0.0027], ["Si", 0.7659, 0.4617, 0.0059], ["O", 0.5348, 0.1909, 0.7008], ["O", 0.6724, 0.7091, 0.5296], ["O", 0.243, 0.2127, 0.4636], ["O", 0.1058, 0.2251, 0.8694], ["O", 0.0281, 0.0295, 0.4616], ["O", 0.3849, 0.3725, 0.9936], ["O", 0.9054, 0.9507, 0.797], ["O", 0.86, 0.3455, 0.9905], ["O", 0.097, 0.1726, 0.7846], ["O", 0.5165, 0.2333, 0.5139], ["O", 0.7895, 0.2026, 0.7817], ["In", 0.0605, 0.9582, 0.5208], ["In", 0.1148, 0.5005, 0.7286], ["O", 0.1541, 0.9557, 0.6139], ["O", 0.4588, 0.5344, 0.7125], ["In", 0.7215, 0.5665, 0.4869], ["O", 0.6612, 0.4907, 0.6773], ["In", 0.1583, 0.0693, 0.8338], ["O", 0.2277, 0.5151, 0.7816], ["P", 0.8244, 0.4989, 0.584], ["O", 0.5485, 0.2098, 0.9654], ["O", 0.7541, 0.4131, 0.8215], ["O", 0.5397, 0.2411, 0.8599], ["In", 0.9642, 0.1522, 0.9104], ["O", 0.1273, 0.5396, 0.8563], ["In", 0.1161, 0.3767, 0.8227], ["O", 0.6951, 0.5295, 0.5971], ["In", 0.032, 0.0357, 0.6575], ["In", 0.7795, 0.629, 0.6983], ["O", 0.1311, 0.444, 0.6632], ["O", 0.2793, 0.1479, 0.6624], ["O", 0.2159, 0.667, 0.5187], ["In", 0.7279, 0.2363, 0.8422], ["In", 0.2213, 0.1352, 0.5958], ["O", 0.9908, 0.0049, 0.8672], ["O", 0.4683, 0.9828, 0.4604], ["O", 0.2186, 0.9037, 0.815], ["O", 0.798, 0.0748, 0.9496], ["O", 0.4965, 0.2597, 0.7857], ["O", 0.7803, 0.0112, 0.7228], ["In", 0.2909, 0.3418, 0.6596], ["In", 0.3585, 0.1091, 0.5063], ["O", 0.1869, 0.6488, 0.6071], ["O", 0.0007, 0.4147, 0.7721], ["O", 0.0827, 0.9744, 0.7178], ["O", 0.3404, 0.8603, 0.6764], ["O", 0.1124, 0.438, 0.5308], ["P", 0.8804, 0.95, 0.8436], ["O", 0.2925, 0.6976, 0.8845], ["P", 0.5262, 0.5171, 0.6699], ["O", 0.9125, 0.5652, 0.4685], ["In", 0.9375, 0.1039, 0.749], ["O", 0.5153, 0.6939, 0.9592], ["In", 0.8124, 0.8361, 0.5554], ["In", 0.5276, 0.6832, 0.7507], ["O", 0.2192, 0.4949, 0.955], ["O", 0.3767, 0.8627, 0.9798], ["O", 0.2535, 0.8991, 0.5178], ["In", 0.7163, 0.2607, 0.948], ["O", 0.6898, 0.831, 0.603], ["O", 0.0416, 0.1991, 0.6179], ["In", 0.3925, 0.4208, 0.7653], ["O", 0.6932, 0.7361, 0.4504], ["In", 0.7452, 0.9009, 0.6617], ["In", 0.6785, 0.2011, 0.6575], ["In", 0.4947, 0.3154, 0.5729], ["O", 0.8845, 0.2157, 0.5232], ["O", 0.4712, 0.4016, 0.6493], ["In", 0.8159, 0.3946, 0.7577], ["In", 0.4249, 0.0317, 0.6837], ["In", 0.2651, 0.2231, 0.9251], ["O", 0.1142, 0.6188, 0.4266], ["O", 0.3389, 0.344, 0.8313], ["O", 0.6317, 0.1256, 0.4294], ["O", 0.8801, 0.6459, 0.9403], ["O", 0.9328, 0.5161, 0.6927], ["In", 0.1418, 0.6104, 0.9135], ["In", 0.0147, 0.6009, 0.5252], ["In", 0.6992, 0.1818, 0.5035], ["In", 0.6555, 0.8496, 0.8644], ["O", 0.0354, 0.3905, 0.4297], ["O", 0.9234, 0.9884, 0.5636], ["In", 0.2832, 0.6505, 0.8228], ["P", 0.4341, 0.2404, 0.829], ["O", 0.6633, 0.9836, 0.5269], ["In", 0.2845, 0.8121, 0.6183], ["In", 0.6594, 0.5715, 0.8231], ["O", 0.9199, 0.6039, 0.5927], ["In", 0.5824, 0.8434, 0.4903], ["O", 0.6467, 0.7593, 0.8037], ["O", 0.8845, 0.7633, 0.6674], ["O", 0.3618, 0.7647, 0.7707], ["O", 0.9665, 0.781, 0.5221], ["In", 0.2041, 0.1525, 0.7301], ["P", 0.2884, 0.7729, 0.4995], ["In", 0.693, 0.6464, 0.9353], ["In", 0.0393, 0.6402, 0.6507], ["O", 0.1621, 0.1285, 0.5335], ["In", 0.4058, 0.9393, 0.8025], ["O", 0.4757, 0.5599, 0.8005], ["O", 0.0933, 0.7302, 0.9599], ["O", 0.8289, 0.4855, 0.5367], ["O", 0.8186, 0.2691, 0.8962], ["In", 0.6305, 0.1414, 0.7506], ["O", 0.7617, 0.3007, 0.4562], ["O", 0.5666, 0.5131, 0.4577], ["O", 0.8503, 0.8208, 0.8574], ["O", 0.3389, 0.0191, 0.7427], ["O", 0.3998, 0.0919, 0.57], ["O", 0.0328, 0.1975, 0.7017], ["O", 0.8692, 0.379, 0.6049], ["O", 0.7647, 0.0306, 0.8531], ["O", 0.7982, 0.2858, 0.7006], ["In", 0.5587, 0.6652, 0.5836], ["In", 0.4178, 0.7981, 0.9144], ["In", 0.736, 0.8766, 0.7648], ["O", 0.6542, 0.212, 0.5933], ["O", 0.475, 0.8991, 0.8658], ["O", 0.3833, 0.3775, 0.429], ["O", 0.2709, 0.3365, 0.7252], ["O", 0.4526, 0.5071, 0.563], ["O", 0.2256, 0.0255, 0.95], ["O", 0.6205, 0.6581, 0.8787], ["O", 0.0439, 0.2145, 0.9623], ["O", 0.8746, 0.8736, 0.4263], ["In", 0.5545, 0.981, 0.5849], ["O", 0.6903, 0.4705, 0.9622], ["In", 0.0636, 0.2675, 0.5015], ["O", 0.8904, 0.8661, 0.9776], ["O", 0.7194, 0.5641, 0.7563], ["In", 0.224, 0.8411, 0.7279], ["O", 0.5044, 0.6355, 0.6465], ["O", 0.4413, 0.8196, 0.5832], ["In", 0.8759, 0.1654, 0.5843], ["O", 0.2529, 0.7913, 0.4537], ["O", 0.5838, 0.0123, 0.648], ["O", 0.4241, 0.7436, 0.5009], ["O", 0.3625, 0.1183, 0.8302], ["In", 0.9609, 0.3367, 0.6636], ["O", 0.6872, 0.859, 0.9319], ["O", 0.6568, 0.7817, 0.7134], ["O", 0.1372, 0.6812, 0.7065], ["O", 0.3, 0.3234, 0.5931], ["O", 0.5854, 0.9895, 0.7848], ["In", 0.2616, 0.5072, 0.5676], ["O", 0.8381, 0.0689, 0.6423]]}, "definitions": "The barrier for holes is the channel's valence edge less the insulator's, and that for electrons is the insulator's conduction edge less the channel's. By our own rule, the glass's valence edge passes over one filled level for every 20 anions, which in oxides usually puts it 0.2 to 0.7 eV under the highest, and with nitrogen can put it further. Its conduction edge passes over up to as many empty levels that are spread over fewer than ten atoms.", "notes_on_the_results": {"why_null": "Most of this design's stacks have no gap, so charge can cross their interfaces and pin the line-up. The mean barriers are left null, as are those of each stack with no gap."}, "run_times": ["r²SCAN and HSE06 on the channel's crystal in our DFT code (8 atoms): 26 s on 16 vCPUs (Intel Xeon).", "melt, quench and vibrations of the glass with PET-MAD, 6 runs (114 atoms): 1,797 to 3,970 s each on 4 vCPUs (AMD EPYC).", "r²SCAN relaxation of the glass in our DFT code, 6 runs (114 atoms): 369 to 705 s each on 16 vCPUs (AMD EPYC, Intel Xeon).", "levels of the glass in our DFT code, once with HSE06 and twice with dielectric-dependent PBE0, 6 runs (114 atoms): 285 to 582 s each on 16 vCPUs (AMD EPYC).", "melt and quench of the insulator on the channel with PET-MAD, 10 runs (234 atoms): 778 to 1,244 s each on 16 vCPUs (AMD EPYC).", "r²SCAN relaxation of the stack in our DFT code, 10 runs (234 atoms): 171 to 320 s each on 16 vCPUs (AMD EPYC, Intel Xeon)."]}